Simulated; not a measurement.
{"formula": "C6H7NO3S", "space_group": "P2_1/c", "property": "relaxed structure and formation energy", "method": {"name": "r²SCAN+rVV10", "program": "dft", "known_error": "On molecular and organic crystals with hydrogen in our tests, none with a Hubbard U, it put 14 formation energies 0.1 eV per atom below their measured enthalpies, and made volumes 5% too small, on average. Its competing phases and elements may have used any of our builds. Put on one zero, their energies agreed within 0.13 meV per atom in nine of ten, but about one magnetic run in fifty ended in another state."}, "notes": ["The hull is built from a list of measured and predicted phases of these elements, in the same method. Most of those were relaxed by a learned potential and then loosely by DFT, which in a few left the potential's cell as it was.", "The formation energy leaves out zero-point energy, which matters with so much hydrogen, and in our tests those of compounds rich in N–H bonds lay 0.06 to 0.19 eV per atom below their measured enthalpies.", "The cohesive energy is relative to free atoms, and not to free molecules.", "An organic compound can lie far above the hull and still keep, since its bonds change only over high barriers.", "The groups are judged by their atoms' distances, and leave out bonds to metals.", "A label such as C1 counts that element's sites, in the structure's order.", "The formation energy is relative to graphite, H₂ molecules, O₂ molecules, N₂ molecules and orthorhombic S₈.", "Our list of phases has no other structure of this formula, so none was compared.", "In a crystal of molecules, the gap in r²SCAN+rVV10 was typically 35 to 45% narrower than by G₀W₀ in our tests."], "structure": {"cell": {"a": 5.726, "b": 7.367, "c": 15.695, "beta": 95.15}, "sites": [["C", "4e", 0.0934, 0.2029, 0.4487], ["C", "4e", 0.1116, 0.2292, 0.6014], ["C", "4e", 0.1082, 0.6918, 0.403], ["C", "4e", 0.1288, 0.7186, 0.5561], ["C", "4e", 0.2136, 0.1755, 0.5285], ["C", "4e", 0.2292, 0.6665, 0.4826], ["H", "4e", 0.127, 0.2078, 0.7322], ["H", "4e", 0.1739, 0.1648, 0.3914], ["H", "4e", 0.1829, 0.6471, 0.3457], ["H", "4e", 0.3295, 0.0844, 0.6886], ["H", "4e", 0.3584, 0.1849, 0.1957], ["H", "4e", 0.3858, 0.1133, 0.5342], ["H", "4e", 0.4001, 0.6036, 0.4869], ["O", "4e", 0.1225, 0.6407, 0.7172], ["O", "4e", 0.4135, 0.6399, 0.1766], ["O", "4e", 0.4595, 0.5413, 0.6457], ["N", "4e", 0.2421, 0.2084, 0.6849], ["S", "4e", 0.2924, 0.6872, 0.6564]], "relaxed_in": "r²SCAN+rVV10", "before_relaxation": {"source": "a measured one from the Crystallography Open Database", "space_group": "P2_1/c", "cell": {"a": 5.794, "b": 7.432, "c": 15.921, "beta": 96.29}, "sites": [["C", "4e", 0.0929, 0.2039, 0.4518], ["C", "4e", 0.1078, 0.229, 0.6023], ["C", "4e", 0.11, 0.6934, 0.4038], ["C", "4e", 0.1278, 0.7191, 0.5553], ["C", "4e", 0.2111, 0.1767, 0.5316], ["C", "4e", 0.2294, 0.6682, 0.4838], ["H", "4e", 0.1359, 0.2076, 0.7265], ["H", "4e", 0.1617, 0.1703, 0.4027], ["H", "4e", 0.1771, 0.6579, 0.3545], ["H", "4e", 0.3149, 0.1003, 0.6888], ["H", "4e", 0.34, 0.2012, 0.1966], ["H", "4e", 0.3607, 0.123, 0.5376], ["H", "4e", 0.3801, 0.6163, 0.4895], ["O", "4e", 0.1187, 0.6502, 0.7142], ["O", "4e", 0.4115, 0.6404, 0.1747], ["O", "4e", 0.4494, 0.5426, 0.6485], ["N", "4e", 0.237, 0.2068, 0.6866], ["S", "4e", 0.2885, 0.6901, 0.6559]]}}, "values": {"formation_energy_eV_per_atom": -0.405, "energy_above_hull_meV_per_atom": 181, "cohesive_energy_eV_per_atom": 4.8, "band_gap_eV": 4.34, "gap_is_direct": false, "least_direct_gap_eV": 4.36, "density_g_per_cm3": 1.74, "volume_Å3_per_atom": 9.16, "magnetic_order": "none", "covalent_groups_of_non_metals_per_formula_unit": {"C6H7NO3S": 1}, "dimensions_of_bonding": 0, "is_polar": false, "nearest_neighbours_Å": {"H–N": 1.03, "C–H": 1.08, "C–C": 1.38, "O–S": 1.46}, "neighbours": {"C1, C3, C5 and C6": "1 H at 1.08 Å and 2 C at 1.38 to 1.39 Å (C–C–C 119 to 120°)", "C2": "2 C at 1.38 and 1.39 Å and 1 N at 1.46 Å", "C4": "2 C at 1.39 Å (121° apart) and 1 S at 1.77 Å", "H1 and H5": "1 N at 1.03 to 1.04 Å, facing 1 O at 1.77 to 1.95 Å (N–H···O 142 to 156°)", "H2, H3, H6 and H7": "1 C at 1.08 Å", "H4": "1 N at 1.04 Å, facing 1 O at 1.74 Å (N–H···O 165°)", "O1, O2 and O3": "1 S at 1.46 to 1.47 Å", "N": "3 H (1 at 1.03 and 2 at 1.04 Å) and 1 C at 1.46 Å", "S": "3 O (2 at 1.46 and 1 at 1.47 Å) and 1 C at 1.77 Å"}, "lowest_mixture_of_other_formulas": [{"formula": "C", "share_of_atoms": 0.333}, {"formula": "(NH4)2SO4", "space_group": "Pna2_1", "share_of_atoms": 0.312, "formation_energy_eV_per_atom": -0.92, "structure_is_from": "the Materials Project"}, {"formula": "H2O", "space_group": "R-3", "share_of_atoms": 0.25, "formation_energy_eV_per_atom": -1.067, "structure_is_from": "the Materials Project"}, {"formula": "(NH4)2S5", "space_group": "P2_1/c", "share_of_atoms": 0.104, "formation_energy_eV_per_atom": -0.3, "structure_is_from": "the Materials Project"}], "energy_above_that_mixture_meV_per_atom": 181}, "measured": ["Measured at 120 K: a = 5.794 Å, b = 7.432 Å, c = 15.921 Å and β = 96.29° (Crystal Structure Report Archive 552, 2008; COD 1519958). The relaxed volume is 3.2% smaller. In the measured cell, the relaxed fractional coordinates put every atom but H within 0.09 Å of its measured place, and every H within 0.21 Å. A measured place of H is often rough, above all where it was found with X-rays, which hardly see H and put it too near the atom that it is bonded to.", "Measured: volume 9.46 Å³/atom (120 K, diffraction)."], "notes_on_the_results": {"notes": ["DFT reaches this structure both by itself and after a learned potential has taken the relaxation's first steps. No distortion of lower symmetry was looked for, except any that an order of spins or orbitals brings, so the crystal may be unstable against one.", "The strongest bonds, judged by their lengths, form separate C₆H₇O₃NS groups, and the shortest contact between those is H–O at 1.74 Å. Between atoms other than H it is O–N at 2.75 Å.", "No moments survive from a start with parallel spins.", "The band gap is indirect, from the zone-boundary point k = (0.5, 0, 0) to a point near k = (0.5, 0.38, 0.07). The least direct gap lies at the zone-boundary point k = (0.5, 0, 0). Here k is in the reciprocal axes of the conventional cell."]}, "run_times": {"relaxation_and_ground_state": ["The learned potential PET-MAD, first guess at the structure, which DFT may not use (72 atoms): 38 s on 4 vCPUs (AMD EPYC).", "r²SCAN+rVV10 single point, 2 runs (72 atoms, spin-polarised): 7 s (12 k-points) and 9 s (18 k-points) on 16 vCPUs (AMD EPYC).", "r²SCAN+rVV10 relaxation, 5 runs (72 atoms): from 9 s (12 k-points, 7 steps) to 39 s (12 k-points, 13 steps) on 16 vCPUs, summing to 89 s.", "r²SCAN+rVV10 single point with band energies, 3 runs (72 atoms, 18 k-points): from 13 s (bands at 43 k-points) to 49 s (bands at 30 k-points) on 16 vCPUs, summing to 90 s.", "Together these used 55 vCPU-minutes."]}}